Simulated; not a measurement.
{"formula": "LiYI4", "space_group": "P2/m", "property": "relaxed structure and formation energy", "method": {"name": "r²SCAN+rVV10", "program": "our DFT code", "known_error": "On layered crystals in our tests, it missed measured formation enthalpies by 0.08 eV per atom and volumes by 1.9% on average. Its competing phases and elements may have used any of our builds. Put on one zero, their energies agreed within 0.13 meV per atom in nine of ten, but about one magnetic run in fifty ended in another state."}, "notes": ["A learned potential took the relaxation's first steps, and DFT finished it. No distortion of lower symmetry was looked for, except any that an order of spins or orbitals brings, so the crystal may be unstable against one.", "The values with spin–orbit coupling rest on a further run, with no atom moved. All the others leave it out. In our tests on six compounds, our DFT code and VASP differed by 0.01 eV per atom on average in the coupling's effect on the formation energy.", "The hull is built from a list of measured and predicted phases of these elements, in the same method. Most of those were relaxed by a learned potential and then loosely by DFT, which in a few left the potential's cell as it was.", "In our tests the cohesive energies of 22 transition metals missed by 0.4 eV per atom on average, and a compound carries its elements' errors in proportion.", "A label such as I1 counts that element's sites, in the structure's order.", "The formation energy is relative to bcc Li, hcp Y (ferromagnetic in r²SCAN+rVV10, unlike the real metal; the moments lower that metal by about 40 meV per Y atom) and solid I₂.", "Our list of phases has no other structure of this formula, so none was compared.", "The gap of a halide in r²SCAN+rVV10 is typically 25 to 35% too narrow, by our tests.", "With spin–orbit coupling a gap in r²SCAN+rVV10 is usually too narrow, so it needn't be nearer the real one than the gap without."], "values": {"formation_energy_eV_per_atom": -1.528, "energy_above_hull_meV_per_atom": 10, "cohesive_energy_eV_per_atom": 3.49, "band_gap_eV": 2.44, "gap_is_direct": true, "least_direct_gap_eV": 2.44, "density_g_per_cm3": 4.53, "volume_Å3_per_atom": 36.91, "magnetic_order": "none", "formation_energy_with_spin_orbit_eV_per_atom": -1.51, "band_gap_with_spin_orbit_eV": 2.14, "least_direct_gap_with_spin_orbit_eV": 2.14, "dimensions_of_bonding": 2, "is_polar": false, "nearest_neighbours_Å": {"Li–I": 2.98, "Y–I": 2.98}, "neighbours": {"Li": "6 I (4 at 2.98 and 2 at 3.06 Å) [LiI₆ octahedron]", "Y": "6 I (2 at 2.98 and 4 at 3.05 Å) [YI₆ octahedron]", "I1": "2 Y at 3.05 Å and 1 Li at 3.06 Å", "I2": "2 Li at 2.98 Å and 1 Y at 2.98 Å"}, "lowest_mixture_of_other_formulas": [{"formula": "YI3", "space_group": "R-3", "share_of_atoms": 0.667, "formation_energy_eV_per_atom": -1.624, "structure_is_from": "the Materials Project"}, {"formula": "LiI", "space_group": "Fm-3m", "share_of_atoms": 0.333, "formation_energy_eV_per_atom": -1.365, "structure_is_from": "the Materials Project"}], "energy_above_that_mixture_meV_per_atom": 10}, "structure": {"cell": {"a": 7.384, "b": 4.311, "c": 7.351, "beta": 108.86}, "sites": [["Li", "1a", 0, 0, 0], ["Y", "1e", 0.5, 0.5, 0], ["I", "2m", 0.2533, 0, 0.7424], ["I", "2n", 0.2414, 0.5, 0.2382]], "relaxed_in": "r²SCAN+rVV10", "before_relaxation": {"source": "a calculated one from the Alexandria database", "space_group": "P2/m", "cell": {"a": 7.536, "b": 4.345, "c": 8.093, "beta": 106.63}, "sites": [["Li", "1a", 0, 0, 0], ["Y", "1e", 0.5, 0.5, 0], ["I", "2m", 0.2676, 0, 0.7672], ["I", "2n", 0.2333, 0.5, 0.2129]]}}, "notes_on_the_results": {"notes": ["Through its 6 I, Li shares edges with 2 Li and 4 Y. Through its 6 I, Y shares edges with 4 Li and 2 Y.", "The strongest bonds, judged by their lengths, form layers, and the shortest contact between those is I–I at 4.25 Å.", "No moments survive from a start with parallel spins.", "The band gap is direct, at Γ."]}, "run_times": {"relaxation_and_ground_state": ["The learned potential PET-MAD, first guess at the structure, which DFT may not use (6 atoms): 11 s on 4 vCPUs (AMD EPYC).", "Our DFT code, r²SCAN+rVV10 single point, 2 runs (6 atoms): 9 s (32 k-points) and 29 s (48 k-points, spin-polarised) on 4 vCPUs (Intel Xeon).", "Our DFT code, r²SCAN+rVV10 relaxation (6 atoms, 48 k-points, 6 steps): 18 s on 4 vCPUs (Intel Xeon).", "Our DFT code, r²SCAN+rVV10 relaxation (6 atoms, 180 k-points, 2 steps): 6 s on 16 vCPUs (AMD EPYC).", "Our DFT code, r²SCAN+rVV10 single point with band energies (6 atoms, 48 k-points, bands at 111 k-points): 7 s on 16 vCPUs (AMD EPYC).", "Our DFT code, r²SCAN+rVV10 single point with band energies, 2 runs (6 atoms, 48 k-points): 8 s (bands at 8 k-points) and 15 s (bands at 19 k-points) on 4 vCPUs (Intel Xeon).", "Our DFT code, r²SCAN+rVV10+SOC single point with band energies, 2 runs (6 atoms, 32 k-points): 6 s (bands at 13 k-points) and 6 s (with a search for the band edges over many further k-points) on 16 vCPUs (AMD EPYC).", "Together these used 13 vCPU-minutes."]}}